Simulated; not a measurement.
{"formula": "Pd5Si", "space_group": "C2/m", "property": "optical response and colour of a metal", "method": {"name": "r²SCAN", "program": "dft", "known_error": "In our tests on 21 metals, its reflectance near 633 nm missed the measured one by 4 percentage points in the median, but by 19 to 28 in copper, TiN and AuAl₂, and in an earlier test by 38 in VN."}, "notes": ["The spectrum is that of independent particles, without local fields or spin–orbit coupling. The free electrons' damping isn't calculated, but taken as 0.1 eV. The transitions between bands are smeared by 0.1 eV, and their lifetimes, which would smooth peaks and dips, are left out.", "A reflectance is a flat surface's at normal incidence, and the colour is that of its mirror reflection in daylight. They and ε are means over polarisations. The film is free-standing and has that mean ε, and the sunlight is AM1.5G. The sphere is far smaller than the wavelength, and a value for a range is a mean over photon energy.", "The lowest plasmon is taken as the first energy at which ε₁ rises through zero with an ε₂ under 2, or under 5 if that zero is sharp."], "structure": {"cell": {"a": 8.913, "b": 4.209, "c": 5.367, "beta": 119.7}, "sites": [["Pd", "2a", 0, 0, 0], ["Pd", "4i", 0.3658, 0, 0.2174], ["Pd", "4i", 0.2986, 0, 0.6733], ["Si", "2c", 0, 0, 0.5]], "relaxed_in": "r²SCAN", "starting_structure": "a guess, made by putting other elements into a known structure and scaling its cell"}, "values": {"unscreened_plasma_energy_of_free_electrons_eV": 5.48, "least_unscreened_plasma_energy_over_polarisations_eV": 4.89, "polarisation_of_plasmon_and_onset": "in the direction in which the crystal conducts best", "lowest_plasmon_eV": null, "interband_onset_eV": null, "reflectance_percent": {"450 nm": 51, "550 nm": 56, "633 nm": 61, "650 nm": 62}, "permittivity_at_633_nm": {"ε1": -7.1, "ε2": 16}, "interband_ε2": {"0.5 eV": 47, "0.75 eV": 43, "1 eV": 35, "1.25 eV": 29, "1.5 eV": 24, "2 eV": 16, "3 eV": 11, "5 eV": 5.3}, "plasmonic_quality_−ε1/ε2_at_633_nm": 0.43, "colour_CIELAB": {"L*": 80, "a*": 1, "b*": 5, "C*": 5}, "sunlight_absorbed_by_an_opaque_piece_percent": 36, "daylight_through_a_10_nm_film_percent": 28, "width_of_hyperbolic_range_eV": 0.0, "absorption_of_a_small_sphere_in_water_um2_per_um3": {"400 to 700 nm": 20, "700 to 1350 nm": 4.8}, "mean_interband_ε2_from_800_to_2500_nm": 35}, "ground_state": {"method": "r²SCAN", "program": "dft", "energy_above_hull_meV_per_atom": 64, "magnetic_order": "none"}, "notes_on_the_results": {"notes": ["The free electrons' plasma energy is 5.48 eV (5.8 along b, 5.6 at 54° from c and 4.9 at 25° from a). The plasmon is given for light polarised in the direction in which the crystal conducts best. That polarisation's ε₁ first rises through zero at 5.63 eV, but with an ε₂ of 4.9 that is too damped to count as a plasmon. With such a loss a zero counts only if its width is under a fifth of its energy, and this one's width is more than that energy. That polarisation has no plasmon up to 24 eV.", "For light polarised in the direction in which the crystal conducts best, the ε₂ of the transitions between bands is already over 1 at 0.3 eV, the lowest energy that is looked at, so no onset is given.", "At 633 nm, depending on the polarisation, the reflectance runs from 58 to 62%, a contrast of 4 points.", "The absorption of a small sphere of it in water has no strong, clear peak between 0.5 and 5 eV, but rises to 78 μm² per μm³ by 5 eV. The sphere's plasmon needs ε₁ near −3.5 and a small ε₂.", "From 5.70 eV to 7.39 eV, ε₁ is negative for one polarisation and positive for another, and that is the widest of several such stretches. But to count as hyperbolic it has to be larger in size than ε₂ in both, and no such range is 0.05 eV wide. Within that stretch it comes nearest at 7.19 eV, where ε is −0.34 + 3.6i at 10° from a and 0.36 + 3.6i along b.", "The remaining notes are on the crystal's structure and ground state.", "Another structure of this formula, one built by analogy with a form of Pd₅Ge, in space group C2/m too but with its atoms arranged differently, lies 54 meV per atom below the crystal."]}, "run_times": {"this_property": ["r²SCAN single point with independent-particle optics (6 atoms, 700 k-points, 53 empty bands, k·p interpolation between the k-points): 76 min on 4 vCPUs (AMD EPYC)."]}}